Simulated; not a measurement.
{"formula": "La3Cr4AmO12", "space_group": "Pm", "property": "refractive index and optical absorption", "method": {"name": "r²SCAN+U by independent particles, moved to HSE06's gap, without excitons, local fields, phonons or spin–orbit coupling", "program": "dft", "known_error": "We have no test on magnets, and in our tests on 54 other crystals with direct gaps over 1.2 eV, it missed the refractive index measured below the gap by 3% on average."}, "notes": ["Spin–orbit coupling, which is left out, splits a partly filled f shell, and may change the gap and this spectrum markedly.", "The onsets share the error of HSE06's gap. We have no test on such magnets, and in our tests on four magnetic dioxides of actinides HSE06 missed the measured gap by 0.3 eV on average.", "Coordinates of k are in the reciprocal axes of the conventional cell.", "The remaining notes are on the crystal's structure and ground state.", "Nearly all the compounds of Am from which the hull is built are copies of like elements' compounds, so a missing competing phase is likelier than usual.", "A partly filled 5f shell has several states in r²SCAN, and a calculation can end in one that is up to 0.1 eV per atom above the lowest, with another gap and another ranking of the magnetic orders. In our tests against measurement, r²SCAN bound trivalent americium too weakly, by about 0.8 eV for each Am atom, and tetravalent by 0.4. So it can make americium divalent where it really isn't.", "The ground state's moments on americium are the spins alone, without the orbital moments that spin–orbit coupling brings. In trivalent americium, the usual kind, the orbital moment cancels the spin, so americium may really have no moment.", "r²SCAN puts the filled 5f levels of americium too high and the empty ones too low, so the real gap may be much wider than r²SCAN's, as it was by 1.5 to 2 eV in our tests of three dioxides.", "With spin–orbit coupling a gap in r²SCAN+U is usually too narrow, so it needn't be nearer the real one than the gap without.", "r²SCAN+U can choose the wrong magnetic order, or give one to a crystal that really has none."], "caution": "Some of these results are doubtful; see the notes after them.", "values": {"refractive_index_at_long_wavelengths": 2.13, "electronic_permittivity": 4.52, "refractive_index_at_589_nm": 2.17, "refractive_index_at_589_nm_by_polarisation": {"at 14° from b": 2.16, "at 29° from c": 2.17, "at 27° from a": 2.18}, "birefringence_at_long_wavelengths": 0.016, "birefringence_at_589_nm": 0.021, "abbe_number": 34, "onset_of_direct_absorption_at_1_per_μm_eV": 3.26, "onset_above_band_gap_eV": 0.18, "onset_of_direct_absorption_at_10_per_μm_eV": 3.32, "direct_absorption_at_589_nm_per_μm": 0, "efficiency_of_an_ideal_solar_cell_0.5_μm_thick_by_direct_absorption_percent": 2.1}, "structure": {"cell": {"a": 5.484, "b": 7.778, "c": 5.494, "beta": 90.24}, "sites": [["La", "1a", 0, 0, 0], ["La", "1a", 0.4898, 0, 0.4985], ["La", "1b", 0.4991, 0.5, 0.5579], ["Cr", "2c", 0.4947, 0.2515, 0.0287], ["Cr", "2c", 0.995, 0.2514, 0.53], ["Am", "1b", 0.9909, 0.5, 0.0631], ["O", "1a", 0.5601, 0, 0.0399], ["O", "1a", 0.9287, 0, 0.54], ["O", "1b", 0.0598, 0.5, 0.5148], ["O", "1b", 0.4186, 0.5, 0.0161], ["O", "2c", 0.2074, 0.2188, 0.2419], ["O", "2c", 0.2826, 0.2142, 0.7417], ["O", "2c", 0.7094, 0.2861, 0.3145], ["O", "2c", 0.7852, 0.2888, 0.8201]], "relaxed_in": "r²SCAN+U (U = 1 eV on Cr)", "starting_structure": "a guess, made by putting other elements into another crystal's structure, with its cell estimated from like compounds, by learned potentials and a fit to DFT's volumes"}, "ground_state": {"method": "r²SCAN+U", "program": "dft", "energy_above_hull_meV_per_atom": 4, "magnetic_order": "ferrimagnetic", "kind_of_order_is_decided_in_this_method": false}, "notes_on_the_results": {"notes": ["Every transition is moved up by 2.43 eV, which makes the least direct gap 3.08 eV, as in HSE06. That is also its band gap, to within 0.02 eV.", "The transition across r²SCAN+U's least direct gap, at the zone-boundary point k = (0.5, 0, −0.5), is forbidden or nearly so: its Kane energy 2|p|²/m is under 0.01 eV. No transition at that point up to 3.0 eV higher has a mean Kane energy of 1 eV.", "Some polarisation reaches 1 per μm at 3.17 eV, but from 3.53 to 3.69 eV none does, and only at 3.81 eV do they all. The first polarisation lies at 24° from a and the last at 43° from c, 63° apart. In between, the strongest absorption falls back to 0.00 per μm, at 3.61 eV.", "Up to 10 eV, the mean ε₂, smoothed by 0.1 eV, has peaks of 0.52 at 3.3 eV, 0.26 at 4.0 eV, 4.1 at 7.2 eV and 6.8 at 8.6 eV.", "Sunlight (AM1.5G) offers 1.5 mA/cm² above the band gap of 3.07 eV, of which a film 500 nm thick on a mirror, with no reflection at its front, absorbs 0.8. With only the radiative loss of a perfect absorber with that gap, a film's efficiency would be 2.1%. That is as uncertain as the absorption near the edge.", "The shift exceeds the gap that it corrects, so the strength of the absorption near the edge is uncertain. Where that absorption is strong, the index is uncertain too, even at long wavelengths. In a magnet one shift for all transitions is crude, and those within an ion's own shell, which colour many such crystals, are missing. Its magnetic order, with its orbitals, has less symmetry than the given structure, and so adds to any difference between polarisations. Domains, or warmth, would average that part out. With Am, spin–orbit coupling could lower the edge by anything from almost nothing to about 1.2 eV, and no value from this spectrum is corrected for that. If p, d or f levels of Am form a band edge, spin–orbit coupling mixes them, which can brighten a weak or forbidden transition, though not one that parity forbids, and can shrink the spread between polarisations. r²SCAN+U misplaces the f levels of La and Am, so the transitions from or to them are unreliable.", "A weaker band lies below the main absorption, and the onset at 1 per μm may be either's.", "The remaining notes are on the crystal's structure and ground state.", "The magnetic order is undecided, since most of the net moment is that of Am spins, alone or in chains or layers, on which the other spins' couplings largely cancel, and no order was obtained that differs only in that these alternate."]}, "run_times": {"this_property": ["HSE06 single point, 2 runs (20 atoms, 32 k-points, spin-polarised): 5.7 to 8.2 min each on 16 vCPUs (Intel Xeon).", "PBEsol+U single point, 2 runs (20 atoms, 12 k-points, spin-polarised): 41 to 53 s each on 4 vCPUs (Intel Xeon).", "PBEsol+U search for the lowest filling of the orbitals (20 atoms, 12 k-points, spin-polarised, light settings): 2.0 min on 4 vCPUs (Intel Xeon).", "r²SCAN+U single point with independent-particle optics, 2 runs (20 atoms, 150 k-points, spin-polarised): 6.9 min (1 k-point for the optics, 94 empty bands) and 32 min (122 empty bands, k·p interpolation between the k-points) on 16 vCPUs.", "Together these used 14 vCPU-hours."]}}